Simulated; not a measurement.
{"formula": "LiVSi2O6", "space_group": "P2_1/c", "property": "band gap and magnetic moments under pressure", "method": {"name": "r²SCAN+U (U = 1 eV on V), from cells of slightly less and more volume with the shape and atoms relaxed, at 0 K", "program": "dft", "known_error": "In our tests of r²SCAN on nine mostly stiff crystals without moments, the gap's dE/d ln V was on average 1.0 eV from the measured one and its dE/dP 7 meV per GPa, though a soft crystal's error per GPa can be many times that, and those tests say nothing of a magnet's slopes."}, "notes": ["The remaining notes are on the crystal's structure and ground state.", "In our tests on oxides, the gap in r²SCAN with a U missed measured ones by 0.5 eV on average, and was about as often too wide as too narrow.", "r²SCAN+U can choose the wrong magnetic order, or give one to a crystal that really has none."], "values": {"gap_slope_with_pressure_meV_per_GPa": null, "gap_slope_with_log_volume_eV": null, "least_direct_gap_slope_with_log_volume_eV": null, "log_moment_slope_with_log_volume": null, "hydrostatic_bulk_modulus_GPa": null}, "structure": {"cell": {"a": 9.31, "b": 8.609, "c": 5.281, "beta": 103.14}, "sites": [["Li", "4e", 0.2489, 0.0085, 0.0153], ["V", "4e", 0.2503, 0.6556, 0.018], ["Si", "4e", 0.0491, 0.16, 0.2652], ["Si", "4e", 0.4505, 0.1602, 0.7058], ["O", "4e", 0.1089, 0.2308, 0.0204], ["O", "4e", 0.1202, 0.5095, 0.8058], ["O", "4e", 0.1309, 0.6649, 0.3053], ["O", "4e", 0.369, 0.6632, 0.7268], ["O", "4e", 0.3736, 0.5037, 0.2341], ["O", "4e", 0.3954, 0.2215, 0.4068]], "relaxed_in": "r²SCAN+U (U = 1 eV on V)", "starting_structure": "a measured one from the Crystallography Open Database"}, "ground_state": {"method": "r²SCAN+U", "program": "dft", "energy_above_hull_meV_per_atom": 0, "band_gap_eV": 1.81, "magnetic_order": "antiferromagnetic"}, "notes_on_the_results": {"notes": ["Under pressure the structure rearranges, with atoms moving by up to 0.17 Å, so the numbers that follow may be far off, and don't count as results. With 2% less and more volume (steps of 0.02 in ln V), and the shape and atoms relaxed, in the same magnetic order, the pressure changes by +2.11 and −1.86 GPa, which is a bulk modulus of 99.2 GPa. Each 1% of volume changes a by 0.23%, b by 0.27% and c by 0.46%, and the angles too. The r²SCAN+U gap changes by −13 meV when squeezed and by +11 meV when stretched, so dE/d ln V is 0.58 eV and dE/dP is −5.9 meV per GPa. The least direct gap changes by −11 meV when squeezed and by +8 meV when stretched, so its dE/d ln V is 0.50 eV and its dE/dP is −5.0 meV per GPa. The integral of the spin density's size, which is 0.21 μB per atom, changes by −0.29% when squeezed and by +0.25% when stretched, so d ln m/d ln V is 0.14."]}, "run_times": {"this_property": ["r²SCAN+U relaxation in a fixed cell, 7 runs (40 atoms, 112 k-points, spin-polarised): from 3.1 min (4 steps) to 4.3 min (6 steps) on 16 vCPUs (AMD EPYC), summing to 27 min.", "r²SCAN+U single point with band energies, 3 runs (40 atoms, 112 k-points, spin-polarised): from 73 s (bands at 56 k-points) to 2.7 min (bands at 57 k-points) on 16 vCPUs, summing to 5.8 min.", "Together these used 8.7 vCPU-hours."]}}